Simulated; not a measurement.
{"formula": "Cs2Pb(OH)6", "space_group": "R-3", "property": "electric field gradients and quadrupole couplings", "method": {"name": "r²SCAN", "program": "dft", "known_error": "In our tests on 74 crystals, 83 quadrupole couplings of various elements lay typically 10% from the measured ones, and within 25% four times in five, though small ones can be far off."}, "notes": ["The gradients are for atoms at rest. Vzz is the tensor's principal value of largest size. A coupling is the size of eQVzz/h, for the isotope's tabulated quadrupole moment Q (Stone, IAEA, INDC(NDS)-0833, 2021).", "Spin–orbit coupling is left out, which can move the gradients at and beside Pb. In our tests it moved some heavy elements' by next to nothing, and Bi's in Bi₂Se₃ by over half.", "We haven't compared a gradient at Pb with measurement, so the known error doesn't cover it.", "Our tests had no ²H. Where water or a CH₃, NH₃ or NH₄ group turns, a measured coupling is an average, and can be far smaller.", "The remaining notes are on the crystal's structure and ground state.", "The gap in r²SCAN is typically 20 to 30% too narrow, by our tests."], "caution": "Some of these results are doubtful; see the notes after them.", "values": {"sites": {"Cs": {"Vzz_1e21_V_per_m2": -4.36, "asymmetry": 0.0, "isotope": "133Cs", "quadrupole_coupling_size_MHz": 0.361, "highest_NQR_line_MHz": 0.077}, "Pb": {"Vzz_1e21_V_per_m2": -7.77, "asymmetry": 0.0}, "O": {"Vzz_1e21_V_per_m2": -11.9, "asymmetry": 0.89, "Vzz_axis": "at 89° to the line to its nearest atom, an H", "isotope": "17O", "quadrupole_coupling_size_MHz": 7.36, "highest_NQR_line_MHz": 1.98}, "H": {"Vzz_1e21_V_per_m2": 3.95, "asymmetry": 0.04, "isotope": "2H", "quadrupole_coupling_size_MHz": 0.273, "highest_NQR_line_MHz": 0.208}}}, "structure": {"cell": {"a": 7.23, "c": 13.25}, "sites": [["Cs", "6c", 0, 0, 0.2978], ["Pb", "3a", 0, 0, 0], ["O", "18f", 0.0556, 0.4731, 0.7634], ["H", "18f", 0.0251, 0.5717, 0.7998]], "relaxed_in": "r²SCAN", "starting_structure": "a calculated one, made by putting other elements into a structure from the Materials Project or the Crystallography Open Database and relaxing it with the learned potential PET-OMat"}, "ground_state": {"method": "r²SCAN", "program": "dft", "energy_above_hull_meV_per_atom": 0, "magnetic_order": "none"}, "notes_on_the_results": {"notes": ["By Löwdin's projections, O's p orbital along the axis of Vzz holds 1.86 electrons, and the two across it 1.57 each on average. These counts move charge from anions to cations, so they compare only between sites with like neighbours, and to about 0.03 electron. In our tests such counts followed large changes of a gradient, but not always those of about 10%.", "Where the asymmetry is near 1, Vzz's sign and axis say little."]}, "run_times": {"this_property": ["r²SCAN single point with electric field gradients (15 atoms, 175 k-points): 13 s on 4 vCPUs (Intel Xeon).", "r²SCAN single point (15 atoms, 175 k-points): 15 s on 4 vCPUs (Intel Xeon).", "Together these used 1.9 vCPU-minutes."]}}